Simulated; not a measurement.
{"formula": "Y8Zn2S", "space_group": "C2/m", "property": "electric field gradients and quadrupole couplings", "method": {"name": "r²SCAN", "program": "dft", "known_error": "In our tests on 74 crystals, none a known magnet or with a U, 83 quadrupole couplings lay typically 10% from the measured ones, but small ones can be far off, and in four salts with nearly degenerate d orbitals Fe's Mössbauer splittings were mostly 1.6 to 3 times too large."}, "notes": ["The gradients are for atoms at rest. Vzz is the tensor's principal value of largest size. A coupling is the size of eQVzz/h, for the isotope's tabulated quadrupole moment Q (Stone, IAEA, INDC(NDS)-0833, 2021). A site's number counts its element's sites in the structure's order.", "The gradients are those of the magnetic state, whose order, uneven filling of the orbitals or slight distortion can give a site a gradient or an asymmetry that the structure's symmetry forbids. Where it makes a site's atoms differ, the largest is given. An NQR line leaves out the hyperfine field of that order, which would split it.", "The remaining notes are on the crystal's structure and ground state.", "r²SCAN can give a metal moments that are too large, or that the real one lacks, and can choose the wrong order."], "caution": "Some of these results are doubtful; see the notes after them.", "values": {"sites": {"Y1": {"Vzz_1e21_V_per_m2": 5.62, "asymmetry": 0.03}, "Y2": {"Vzz_1e21_V_per_m2": -1.13, "asymmetry": 0.25}, "Y3": {"Vzz_1e21_V_per_m2": 2.26, "asymmetry": 0.53}, "Y4": {"Vzz_1e21_V_per_m2": -2.26, "asymmetry": 0.65}, "Zn": {"Vzz_1e21_V_per_m2": 3.43, "asymmetry": 0.63, "Vzz_axis": "along b", "isotope": "67Zn", "quadrupole_coupling_size_MHz": 10.1, "highest_NQR_line_MHz": 2.85}, "S": {"Vzz_1e21_V_per_m2": 0.64, "asymmetry": 0.3, "isotope": "33S", "quadrupole_coupling_size_MHz": 1.07, "highest_NQR_line_MHz": 0.544}}}, "structure": {"cell": {"a": 17.949, "b": 3.769, "c": 9.166, "beta": 95.61}, "sites": [["Y", "4i", 0.0942, 0, 0.5345], ["Y", "4i", 0.1554, 0, 0.0025], ["Y", "4i", 0.2844, 0, 0.6656], ["Y", "4i", 0.4862, 0, 0.7833], ["Zn", "4i", 0.3311, 0, 0.2407], ["S", "2a", 0, 0, 0]], "relaxed_in": "r²SCAN", "starting_structure": "a calculated one from the Alexandria database"}, "ground_state": {"method": "r²SCAN", "program": "dft", "energy_above_hull_meV_per_atom": 53, "magnetic_order": "antiferromagnetic", "kind_of_order_is_decided_in_this_method": false}, "notes_on_the_results": {"notes": ["At Y1, Y2, Y3, Y4 and S, a coarser mesh of k-points may change the gradient by up to a quarter, or by 0.04 × 10²¹ V/m² where it is small.", "The remaining notes are on the crystal's structure and ground state.", "The magnetic order is undecided, since the lowest states are too close to rank with confidence."]}, "run_times": {"this_property": ["r²SCAN single point with electric field gradients, 2 runs (11 atoms, spin-polarised): 2.0 min (320 k-points) and 3.9 min (648 k-points) on 16 vCPUs (AMD EPYC)."]}}